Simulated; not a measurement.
{"formula": "EuMgZn", "space_group": "P-62m", "property": "Bader charges", "method": {"name": "r²SCAN, with Bader's analysis of the density", "program": "our DFT code", "known_error": "In our tests on over 100 crystals, our DFT code's and VASP's mean charges of an element differed by 0.01 e in the median, and by about 0.3 e at most, in perchlorates, where our DFT code's match a calculation with all the electrons."}, "notes": ["Sites are numbered by element in the order of the structure's list, and are given only where an element's atoms differ by 0.05 e or more.", "A Bader charge is not an oxidation state: in a salt it's usually smaller, and in an alloy it also counts how the atoms share the space.", "Our own script averages the atoms' charges, and gives any maximum of the density on a bond between two like atoms of a non-metal or metalloid to those atoms.", "Electrons between the atoms, as in an electride, count as an atom's unless the density has a maximum there.", "The remaining notes are on the crystal's structure and ground state.", "r²SCAN puts Eu's filled 4f levels too high, which narrows the gap of a compound of divalent Eu or closes it, and its volume can be 5% too small.", "r²SCAN can choose the wrong magnetic order in a metal."], "values": {"mean_charges_e": {"Eu": 1.07, "Mg": 1.03, "Zn": -2.1}, "charges_of_unlike_sites_e": {"Zn1": -2.66, "Zn2": -1.81}, "mean_basin_volumes_Å3": {"Eu": 24.0, "Mg": 12.6, "Zn": 39.2}}, "structure": {"cell": {"a": 7.56, "c": 4.594}, "sites": [["Eu", "3f", 0.417, 0, 0], ["Mg", "3g", 0.763, 0, 0.5], ["Zn", "1a", 0, 0, 0], ["Zn", "2d", "1/3", "2/3", 0.5]], "relaxed_in": "r²SCAN", "starting_structure": "a calculated one from the Alexandria database"}, "ground_state": {"method": "r²SCAN", "program": "our DFT code", "energy_above_hull_meV_per_atom": 2, "magnetic_order": "ferromagnetic"}, "run_times": {"this_property": ["Our DFT code, r²SCAN single point with Bader charges (9 atoms, 576 k-points, spin-polarised): 92 s on 16 vCPUs (Intel Xeon)."]}}